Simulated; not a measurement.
{"title": "On bare bixbyite In₂O₃(111), one In atom takes 2 OCH₃", "sort": "removal by an acid", "process": "A model of a step in thermal atomic layer etching. Materials and reagents are varied systematically, so this pair needn't be a known or workable etch.", "surface": "bare bixbyite In₂O₃(111). The reacting atom is one of the top In atoms, chosen for its low coordination. It starts with 5 O as neighbours.", "notation": "Each energy is that of its equation's right side less the left, so it's negative where energy is released. What isn't in square brackets is a gas.", "series": [{"series": "On oxides, a metal atom takes 2 OCH₃", "what_changes": "the surface", "here": "bare bixbyite In₂O₃(111)"}, {"series": "On the (111) face of a bixbyite oxide, a metal atom takes 2 OCH₃", "what_changes": "the compound", "here": "In₂O₃"}, {"series": "On bare bixbyite In₂O₃(111), one In atom takes 2 of an anionic ligand", "what_changes": "the ligand", "here": "OCH₃"}, {"series": "On bare bixbyite In₂O₃(111), one In atom takes one OCH₃ after another", "what_changes": "their number", "here": 2}], "method": {"slab": "The slab was cut from the bulk crystal, with 3 trilayers, of which the lowest is held. Its back is bare and relaxed. For this record DFT relaxed all but the 40 held atoms of the slab's 120 (In₄₈O₇₂), in a periodic cell of 14.32 by 14.32 Å at 120° (1.78 nm²) that is 27.5 Å high.", "dft": "Plane-wave PAW DFT in our DFT code, with a cutoff of 570 eV (around which the plane waves fade out), the Γ point alone, Gaussian smearing of 0.02 eV and a dipole correction. Each gas is one molecule in a box, at the same cutoff. Structures were converged on r²SCAN+rVV10's own forces, to 0.03 eV/Å unless a doubt says otherwise, by our optimiser, in which a learned potential only chooses the next point. Each energy is then a single point with a search for lower electronic states, magnetic ones included. The values in HSE06-D3(BJ), rev-vdW-DF2, RPBE and ωB97M-V are such single points on r²SCAN+rVV10's structures, and not those methods' own minima or saddles. RPBE has no dispersion term, so can put a state that dispersion binds, as it does a large adsorbed molecule, far too high.", "search": "Each changed surface was searched with the potential PET-MAD-S 1.6, learned from r²SCAN without spin, with D3(BJ) added, in 432 to 768 relaxations from random starts, short hot dynamics, ligands placed anew, hops of anions and hops of protons. Only forms in which every ligand is whole and bonded to the reacting atom, and no other metal atom has moved by over 1.6 Å, were counted. Those counts include a deeper search, from new starts and with more moves of anions, for the surface with 1 OCH₃ on its In atom and 1 H on its O atoms and the surface with 2 OCH₃ on its In atom and 2 H on its O atoms. More starts were then made from these states' forms and their relatives' (with other ligands, or more or fewer, on this slab or a like one), and most were first relaxed and ranked with a second learned potential. Such a start led DFT to the given form of [the surface with 2 OCH₃ on its In atom and 2 H on its O atoms]. This record's counts and times leave out that ranking, and the starts that weren't kept. Molecules' shapes and spins were searched with the learned potential OrbMol-v2. DFT relaxed the lowest one or few of each, and its own lowest is given. A lower form may exist."}, "known_errors": ["This sort missed our check against whether acetylacetone etches oxide powders continuously, a little or not at all, which tests only an order. Over 9 cases, the energy of an atom's whole removal from one flat face in r²SCAN+rVV10 put 7 of 20 like pairs (35%) in the measured order, where the mark was 75% and chance gives 50%. So these energies alone don't tell which oxides an acid etches. No other acid was tested. Split afterwards, 4 of 6 pairs of one valence were right, but only 3 of the other 14. The likely reason is that these energies lack the entropy of the gas that is used up, and so favour a metal that takes more ligands.", "A search with twice the effort and another seed led DFT to a form of one of the changed surfaces over 0.1 eV lower in 11 of 46 repeated cases (by up to 1.33 eV). Those repeats were made without any deeper search. On halides, slabs with 1.5 to 2.1 times the atoms changed 12 cases' energies by 0.076 eV on average (2.1% of their mean size), and by at most 0.22. VASP, on the same structures and where it found the same total moments, changed 26 cases' energies by 0.035 eV on average (1.3% of their mean size), and by at most 0.18. A finer k-mesh changed 24 cases' energies by 0.007 eV on average (0.2% of their mean size), and by at most 0.08.", "With two or more ligands on the atom, one search alone can miss a far lower form. ", "Molecules and crystals passed our check of the changes between like cases, against measured or tabulated enthalpies, which include the vibrations that these energies lack. r²SCAN+rVV10's mean errors, with their shares of the enthalpies' mean size, were 0.17 eV (5%) for 19 sublimations of halides, 0.10 eV (9%) for 13 gaseous dimers and adducts, 0.31 eV (33%) for 9 gas reactions that each exchange two to four F for Cl (half of it from InF₃ alone) and 0.33 eV (35%) for 4 reactions that form gaseous acetylacetonates. In the first two groups its values mostly lie above the enthalpies. On r²SCAN+rVV10's structures the four shares were 4, 8, 50 and 52% in HSE06-D3(BJ); 11, 10, 39 and 46% in rev-vdW-DF2; 43, 42, 41 and 53% in RPBE; 4, 5, 35 and 24% in ωB97M-V.", "Energies are electronic ones, extrapolated to no smearing, with no zero-point, thermal or entropy terms and no spin–orbit coupling. They hold for this slab and coverage, and the slab's size wasn't varied for this case.", "These are differences between minima. No barrier was calculated, nor any decomposition of the ligands, and each gas is the one written molecule, though some would condense or form larger ones."], "values": [{"quantity": "energy to take up the last ligand from its acid", "definition": "[the surface with 1 OCH₃ on its In atom and 1 H on its O atoms] + CH₃OH → [the surface with 2 OCH₃ on its In atom and 2 H on its O atoms]", "eV": {"r²SCAN+rVV10": -1.05, "HSE06-D3(BJ)": -0.89, "rev-vdW-DF2": -0.85, "RPBE": -0.22, "ωB97M-V": -1.06}, "agreement": "The 4 methods with dispersion agree on the sign, and span 0.21 eV, or 20% of r²SCAN+rVV10's value. RPBE, without dispersion, has the same sign as r²SCAN+rVV10."}], "notes": ["In the search for the surface with 1 OCH₃ on its In atom and 1 H on its O atoms, the learned potential met a form 0.21 eV below its own lowest, in which a ligand was no longer bonded to the reacting atom, and which DFT didn't calculate. That form was passed over, so the state may be metastable.", "With 1 OCH₃, 1 of the surface's own O has changed site. That state's energy includes this, on which the methods can differ much.", "In the search for the surface with 2 OCH₃ on its In atom and 2 H on its O atoms, the learned potential met a form 0.54 eV below the given one, in which a ligand was no longer bonded to the reacting atom, and which DFT didn't calculate. That form was passed over, so the state may be metastable.", "With 2 OCH₃, 2 of the surface's own O have changed site. That state's energy includes this, on which the methods can differ much."], "states": {"about": "All of these are r²SCAN+rVV10's, unless a key names another method. An atom's number is its place in the cell, and a bonded neighbour is any atom within about 1.3 times the sum of the covalent radii. A slab's gap and edges are those of the whole thin slab at its k-points, surface states and underside included, so they aren't the material's own. The dipole is the whole cell's, and is positive where its positive end is on top. Numbers differ from state to state. Positions are those of the reacting atom, its ligands and their bonded neighbours, or of the atoms around a vacancy, with the vacuum along +z.", "each": [{"state": "the starting surface", "formula": "In₄₈O₇₂", "bonded_neighbours_Å": {"In107": "O116 2.10, O78 2.13, O109 2.13, O110 2.15, O89 2.30"}, "bonds_that_tie_it_to_the_surface_Å": {"In107": [2.1, 2.13, 2.13, 2.15, 2.3]}, "bader_charges_e": {"In107": 1.91}, "gap_eV": {"r²SCAN+rVV10": 1.42, "HSE06-D3(BJ)": 2.39}, "band_edges_from_the_vacuum_eV": {"r²SCAN+rVV10": {"highest_filled": -6.51, "lowest_empty": -5.09}, "HSE06-D3(BJ)": {"highest_filled": -7.19, "lowest_empty": -4.8}}, "dipole_e_Å": 0.0, "positions_Å": "O78 5.51 3.12 10.99; O89 3.23 4.23 12.35; In107 5.17 3.21 13.09; O109 6.97 2.15 13.48; O110 5.53 5.29 13.48; O116 3.66 1.83 13.58"}, {"state": "the surface with 1 OCH₃ on its In atom and 1 H on its O atoms", "formula": "In₄₈CH₄O₇₃", "other_starts_relaxed_by_dft_lie_higher_by_eV": [0.27, 0.86, 0.89, 0.99], "bonded_neighbours_Å": {"In107": "O110 2.10, O78 2.10, O109 2.12, O89 2.20, O122 2.24", "H121": "O116 0.96"}, "bonds_that_tie_it_to_the_surface_Å": {"In107": [2.1, 2.1, 2.12, 2.2]}, "ligands'_bonds_to_metal_atoms_Å": ["OCH₃: O122–In93 2.35, O122–In105 2.38, O122–In107 2.24"], "rise_from_its_starting_place_Å": -0.07, "bader_charges_e": {"In107": 1.91, "O122": -1.2, "sum over the ligands": -0.66}, "gap_eV": {"r²SCAN+rVV10": 1.41, "HSE06-D3(BJ)": 2.39}, "dipole_e_Å": 0.33}, {"state": "the surface with 2 OCH₃ on its In atom and 2 H on its O atoms", "formula": "In₄₈C₂H₈O₇₄", "other_starts_relaxed_by_dft_lie_higher_by_eV": [0.12, 0.12, 0.36, 1.37], "bonded_neighbours_Å": {"In107": "O78 2.07, O109 2.09, O89 2.17, O128 2.20, O123 2.23", "H121": "O116 0.96", "H122": "O110 0.96"}, "bonds_that_tie_it_to_the_surface_Å": {"In107": [2.07, 2.09, 2.17]}, "ligands'_bonds_to_metal_atoms_Å": ["OCH₃: O123–In102 2.45, O123–In104 2.33, O123–In107 2.23", "OCH₃: O128–In93 2.39, O128–In105 2.37, O128–In107 2.20"], "rise_from_its_starting_place_Å": -0.1, "bader_charges_e": {"In107": 1.91, "O123": -1.19, "O128": -1.2, "sum over the ligands": -1.32}, "gap_eV": {"r²SCAN+rVV10": 1.41, "HSE06-D3(BJ)": 2.39}, "band_edges_from_the_vacuum_eV": {"r²SCAN+rVV10": {"highest_filled": -5.9, "lowest_empty": -4.49}, "HSE06-D3(BJ)": {"highest_filled": -6.59, "lowest_empty": -4.2}}, "dipole_e_Å": 0.6, "positions_Å": "O78 5.59 3.04 10.95; O89 3.39 4.02 12.22; In93 3.29 -0.22 12.78; In102 3.36 6.10 12.97; In104 7.42 6.41 12.99; In105 1.75 2.94 13.18; In107 5.23 3.16 12.99; O109 6.98 2.15 13.52; O110 10.17 8.04 14.35; O116 2.39 4.75 14.42; H121 1.89 5.07 15.18; H122 10.17 7.98 15.30; O123 5.53 5.24 13.72; C124 5.59 5.36 15.17; H125 6.47 4.84 15.54; H126 5.66 6.42 15.43; H127 4.69 4.94 15.61; O128 3.72 1.84 13.90; C129 3.88 1.55 15.31; H130 3.11 0.83 15.61; H131 3.75 2.47 15.89; H132 4.86 1.13 15.50"}, {"state": "CH₃OH", "formula": "CH₄O", "bonded_neighbours_Å": {"H1": "O2 0.96"}, "bader_charges_e": {"H1": 0.56, "O2": -1.11}}]}, "run_times": ["r²SCAN+rVV10 relaxation in our DFT code, with the learned potential PET-MAD choosing the steps, 15 runs (120 to 132 atoms): 43 to 378 s each on 16 vCPUs (AMD EPYC, Intel Xeon, Intel Xeon 6975P-C).", "r²SCAN+rVV10 single point in our DFT code, with a search for lower electronic states, 15 runs (120 to 132 atoms): 70 to 461 s each on 16 vCPUs (AMD EPYC, AMD EPYC 9755, Intel Xeon).", "search for low forms with the learned potential PET-MAD and D3(BJ), 5 runs (122 to 132 atoms): 758 to 6,012 s each on 16 vCPUs (AMD EPYC).", "search for low forms with the learned potential PET-MAD and D3(BJ), 2 runs (120 to 122 atoms): 1,525 to 2,192 s each on 32 vCPUs (AMD EPYC).", "rev-vdW-DF2 single point in our DFT code, with a search for lower electronic states, 3 runs (120 to 132 atoms): 56 to 154 s each on 16 vCPUs (AMD EPYC, AMD EPYC 9755, Intel Xeon).", "RPBE single point in our DFT code, with a search for lower electronic states, 3 runs (120 to 132 atoms): 35 to 125 s each on 16 vCPUs (AMD EPYC, AMD EPYC 9755, Intel Xeon).", "HSE06-D3(BJ) single point in our DFT code, with a search for lower electronic states, 3 runs (120 to 132 atoms): 15 to 37 s each on one H100.", "ωB97M-V single point in our DFT code, with a search for lower electronic states (120 atoms): 31 s on one H200.", "ωB97M-V single point in our DFT code, with a search for lower electronic states, 2 runs (126 to 132 atoms): 41 to 50 s each on one H100.", "search for a molecule's low forms with the learned potential OrbMol-v2 (6 atoms): 9 s on 8 vCPUs (Intel Xeon).", "r²SCAN+rVV10 relaxation of a molecule in our DFT code, with the learned potential OrbMol-v2 choosing the steps (6 atoms): 14 s on 16 vCPUs (AMD EPYC).", "r²SCAN+rVV10 single point of a molecule in our DFT code, with a search for lower electronic states (6 atoms): 38 s on 8 vCPUs (AMD EPYC).", "rev-vdW-DF2 single point of a molecule in our DFT code, with a search for lower electronic states (6 atoms): 20 s on 8 vCPUs (AMD EPYC).", "RPBE single point of a molecule in our DFT code, with a search for lower electronic states (6 atoms): 15 s on 8 vCPUs (AMD EPYC).", "HSE06-D3(BJ) single point of a molecule in our DFT code, with a search for lower electronic states (6 atoms): 24 s on 8 vCPUs (AMD EPYC).", "ωB97M-V single point of a molecule in our DFT code, with a search for lower electronic states (6 atoms): 80 s on 8 vCPUs (AMD EPYC)."]}